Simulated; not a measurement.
{"material": "amorphous In₁₆P₁₂Te₇₂", "family": "selector and phase-change alloys", "design": {"base": "Te", "second": "In", "second_percent": 16, "third": "P", "third_percent": 12, "fourth": null, "fourth_percent": 0}, "nominal_atomic_percent": {"In": 16.0, "P": 12.0, "Te": 72.0}, "method": "One cell of this glass, which learned potentials quenched from the melt and DFT then relaxed. One cell's values scatter about the glass's. The melts were cooled under a load, which was chosen to bring six trial glasses near their measured densities. So fast a quench leaves more disorder than a real glass has, and the composition may really crystallise or unmix. VASP then calculated the cells in r²SCAN+rVV10 at one k-point, without spin. A cell counts as relaxed if no force is over 0.15 eV/Å. A learned potential proposes how the ions follow a strain or a field, and directions in which it slides are pinned. That can leave one cell's modulus a fifth too high. The moduli are Voigt's averages, an upper bound. Neighbours are counted within 0.4 Å of the sum of their covalent radii but not across four-membered rings, and their means are over the atoms. The mean bond length averages each kind of bond's median. The formation energy is from the elements' crystals and molecules, whose runs had their own cutoff and k-meshes, with no correction. The electrons' responses are plain r²SCAN's. The spectrum is of independent electrons on a finer mesh, with the empty bands raised by HSE06's shift. Tauc's line is fitted where α is 100,000 to 400,000 per cm. The index is at 1550 nm, from that spectrum alone. The index leaves out the defects' absorption, below the Tauc gap or under 0.25 eV in r²SCAN. A nearly gapless cell's index can be a fifth from the others'.", "check_against_measurements": {"summary": "Against measurements on chalcogenide films and glasses, this method's mean error, and its root-mean-square error in a change, were: density 3% low and 4% (32 cases, and 1 with no value); Young's modulus 14% low and 20% (32 cases); index 7% high and 11% (18 cases); dielectric constant κ 4% high and 24% (8 cases, and 2 with no value); Tauc gap 22% low and 29% (27 cases). Over amorphous materials of all sorts, they were 1% high and 2% for 50 bond lengths, and 1% high and 13% for 53 coordination numbers. Between like materials the Tauc gap did no better than predicting no change. There were too few cases to judge dielectric constant κ. No formation energy or thermal conductivity was compared.", "properties": {"density": {"bar": "met", "least_change_taken_as_resolved": "10%"}, "Young's modulus": {"bar": "missed, with an error in a change of 20%, against a bar of 13% and 44% for predicting no change", "least_change_taken_as_resolved": "22%"}, "refractive index": {"bar": "missed, with an error in a change of 11%, against a bar of 3.5% and 22% for predicting no change", "least_change_taken_as_resolved": "13%"}, "mean bond length": {"bar": "missed, with an error in a change of 2.7% among films, against a bar of 2% and 22% for predicting no change", "least_change_taken_as_resolved": "4%"}, "mean coordination number": {"bar": "missed, with an error in a change of 13% (15% among films), against a bar of 10% and 69% for predicting no change", "least_change_taken_as_resolved": "17%"}}, "failed": {"Tauc gap, between like materials": "an error in a change of 29%, against a bar of 9% and 24% for predicting no change"}}, "atoms_in_the_cell": {"In": 16, "P": 12, "Te": 72}, "density_g_per_cm3": 5.395, "youngs_modulus_gpa": 19.771, "mean_coordination": 2.76, "mean_bond_length_angstrom": 2.766, "formation_energy_ev_per_atom": -0.044, "static_dielectric_constant": 25.538, "refractive_index": 4.066, "tauc_gap_ev": 0.835, "bulk_modulus_gpa": 15.031, "shear_modulus_gpa": 7.718, "electronic_dielectric_constant": 14.515, "hse06_gap_between_levels_at_gamma_ev": 0.927, "failures": [], "structure_from_the_learned_potential": {"cubic_cell_side_angstrom": 14.895, "positions_angstrom": {"In": [[8.346, 2.012, 12.03], [13.633, 14.499, 5.614], [9.03, 4.696, 2.752], [13.721, 13.099, 9.014], [11.658, 12.556, 13.943], [4.966, 2.608, 8.434], [2.104, 2.249, 10.839], [5.931, 1.244, 0.657], [4.719, 9.729, 6.842], [6.35, 7.523, 3.94], [10.854, 11.883, 6.869], [14.883, 10.676, 3.033], [10.97, 10.026, 10.188], [2.132, 0.673, 7.366], [8.541, 8.624, 7.335], [3.015, 10.006, 11.684]], "P": [[6.505, 9.472, 10.775], [14.681, 5.805, 0.322], [13.163, 7.176, 10.397], [1.842, 6.266, 11.574], [0.796, 4.276, 13.946], [14.183, 7.398, 13.772], [13.33, 6.024, 12.272], [2.749, 5.18, 13.333], [1.502, 6.812, 1.294], [2.758, 7.129, 14.42], [0.181, 4.772, 11.815], [1.289, 7.942, 12.954]], "Te": [[14.639, 2.176, 7.691], [2.574, 1.645, 13.628], [7.149, 7.754, 0.348], [5.668, 4.038, 14.652], [5.45, 11.638, 2.443], [10.144, 1.229, 4.986], [6.062, 3.592, 11.927], [2.437, 4.599, 2.086], [5.315, 11.681, 10.857], [0.59, 5.133, 4.19], [10.618, 7.226, 10.243], [0.845, 13.095, 6.967], [4.758, 14.756, 13.362], [13.13, 8.399, 2.729], [4.641, 13.598, 5.298], [8.819, 11.146, 8.688], [10.681, 3.285, 11.125], [2.64, 14.145, 1.466], [11.561, 4.874, 14.759], [13.829, 13.753, 0.544], [14.511, 6.655, 6.898], [8.61, 14.077, 11.349], [2.059, 4.833, 6.604], [12.937, 10.379, 8.037], [14.41, 1.142, 10.261], [4.523, 12.285, 7.808], [5.105, 8.109, 12.424], [9.965, 11.018, 0.64], [11.337, 14.231, 11.713], [11.681, 3.416, 5.629], [11.626, 14.515, 7.639], [14.597, 1.521, 3.797], [7.422, 14.137, 5.576], [7.635, 14.673, 8.247], [7.988, 13.41, 14.31], [1.703, 9.278, 9.362], [11.882, 4.276, 2.727], [3.232, 4.503, 9.537], [2.849, 11.655, 14.058], [10.681, 7.438, 5.951], [12.175, 2.552, 13.312], [4.044, 8.677, 2.625], [8.42, 10.177, 12.368], [3.791, 0.295, 9.633], [0.585, 9.515, 5.583], [7.675, 2.57, 3.953], [4.159, 7.932, 8.875], [7.204, 13.793, 2.155], [0.441, 14.42, 13.061], [14.736, 11.953, 11.406], [9.252, 5.038, 5.891], [12.783, 10.289, 12.459], [7.73, 2.55, 8.483], [11.606, 8.743, 0.49], [3.922, 1.347, 2.68], [8.861, 7.59, 2.621], [7.116, 6.66, 8.719], [10.292, 11.5, 4.207], [2.967, 8.158, 5.158], [0.831, 10.158, 0.345], [5.571, 4.551, 3.231], [8.981, 7.555, 12.988], [8.644, 4.411, 14.782], [5.367, 10.293, 14.865], [6.143, 5.707, 6.142], [12.736, 12.628, 3.509], [3.707, 2.464, 5.867], [8.774, 1.344, 14.826], [1.75, 12.923, 3.758], [12.772, 1.513, 1.778], [7.069, 9.952, 5.326], [13.617, 5.095, 9.012]]}}, "structure_relaxed_by_dft": {"cubic_cell_side_angstrom": 15.194, "positions_angstrom": {"In": [[8.818, 1.584, 12.478], [13.54, 14.821, 5.747], [9.159, 4.753, 2.904], [14.144, 13.503, 9.335], [12.11, 12.559, 14.342], [4.835, 2.659, 8.332], [2.336, 2.015, 11.045], [6.133, 1.527, 0.173], [4.7, 9.762, 6.749], [6.407, 8.05, 3.894], [11.198, 12.033, 7.356], [0.406, 11.621, 3.26], [11.099, 10.486, 10.871], [1.818, 0.811, 7.569], [8.688, 8.829, 7.281], [3.294, 10.589, 11.772]], "P": [[6.775, 9.758, 11.076], [15.141, 5.441, 0.162], [13.492, 7.458, 10.816], [1.849, 6.53, 11.744], [1.022, 4.184, 13.86], [14.499, 7.158, 14.148], [13.655, 5.968, 12.479], [2.89, 5.321, 13.388], [1.568, 6.528, 1.219], [2.714, 7.146, 14.627], [0.288, 4.929, 11.838], [1.156, 8.038, 13.307]], "Te": [[14.738, 2.287, 8.337], [2.792, 1.609, 13.811], [7.281, 7.568, 0.152], [5.919, 4.13, 14.287], [5.208, 12.191, 2.357], [10.163, 1.524, 5.419], [6.677, 3.291, 11.682], [2.668, 4.298, 1.734], [5.678, 12.008, 11.079], [14.944, 5.702, 5.042], [10.98, 7.61, 10.516], [0.603, 13.539, 6.931], [4.896, 14.912, 13.615], [13.673, 8.724, 2.39], [4.992, 14.031, 5.744], [8.988, 11.175, 8.877], [11.171, 2.794, 11.52], [3.318, 14.274, 1.373], [11.794, 4.954, 14.99], [14.058, 14.187, 0.414], [14.653, 7.575, 7.028], [8.72, 13.838, 12.086], [1.775, 4.813, 6.931], [13.249, 10.688, 8.752], [14.82, 0.942, 10.786], [3.881, 12.271, 7.54], [5.184, 8.48, 12.656], [10.091, 11.445, 0.702], [11.445, 13.489, 11.721], [12.082, 3.641, 5.603], [11.801, 14.764, 7.998], [14.482, 1.866, 4.268], [7.703, 14.294, 6.43], [7.814, 0.266, 8.889], [8.233, 13.7, 0.106], [1.988, 9.699, 9.519], [12.066, 4.487, 2.606], [3.232, 4.413, 9.813], [2.862, 11.558, 14.446], [10.781, 7.947, 5.553], [12.662, 2.547, 13.808], [4.068, 8.887, 2.486], [8.635, 10.263, 12.797], [3.868, 0.203, 9.478], [0.897, 10.071, 5.581], [7.933, 2.401, 3.901], [4.393, 8.154, 9.004], [7.32, 13.85, 2.773], [0.612, 14.181, 13.384], [14.986, 12.074, 11.718], [9.776, 5.361, 5.889], [13.129, 10.09, 13.411], [7.605, 2.97, 8.345], [11.685, 8.886, 0.432], [4.509, 1.405, 2.471], [8.867, 7.684, 2.475], [7.091, 6.718, 8.196], [10.825, 11.458, 4.642], [2.915, 8.191, 5.014], [0.588, 10.106, 0.929], [5.228, 4.721, 2.805], [9.183, 7.557, 13.136], [8.759, 4.449, 14.999], [5.375, 10.32, 15.005], [5.832, 5.852, 5.566], [12.937, 12.935, 3.601], [3.203, 2.644, 5.843], [9.007, 1.508, 0.158], [1.831, 14.03, 3.763], [13.014, 1.816, 1.919], [7.111, 10.334, 5.382], [14.027, 5.677, 9.141]]}}, "run_times": ["melt and quench on a learned NEP in LAMMPS, and an anneal on PET-MAD-S 1.6, 6 runs (100 atoms): 1,036 to 1,091 s each on 4 vCPUs (AMD EPYC).", "r²SCAN+rVV10 relaxation in VASP, 6 runs (100 atoms): 732 to 1,940 s each on 16 vCPUs (AMD EPYC, Intel Xeon).", "r²SCAN response to a field in VASP, 3 runs (100 atoms): 2,922 to 8,655 s each on 16 vCPUs (AMD EPYC).", "r²SCAN+rVV10 force constants in VASP, 3 runs (100 atoms): 562 to 1,053 s each on 16 vCPUs (AMD EPYC).", "r²SCAN+rVV10 elastic constants in VASP, 6 runs (100 atoms): 881 to 2,042 s each on 16 vCPUs (AMD EPYC, Intel Xeon).", "HSE06 levels in VASP, 4 runs (100 atoms): 188 to 295 s each on 16 vCPUs (AMD EPYC, Intel Xeon).", "r²SCAN optical spectrum in VASP, 4 runs (100 atoms): 494 to 813 s each on 16 vCPUs (AMD EPYC, Intel Xeon).", "r²SCAN response to a field in VASP, with no result: 59 s on 16 vCPUs (AMD EPYC)."]}